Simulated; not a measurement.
{"formula": "Ni2RhS4", "space_group": "P-1", "property": "altermagnetism and spin splitting", "method": {"name": "r²SCAN", "program": "dft", "known_error": "Its classing of a given order agreed with a second analysis for all 137 antiferromagnets in our tests, so it is as sure as the calculated order and structure."}, "notes": ["The remaining notes are on the crystal's structure and ground state.", "Without a U, r²SCAN can turn an insulating sulfide or selenide with moments into a metal, as r²SCAN did GaV₄S₈ in our tests, though most such metals had no gap in HSE06 either."], "caution": "The crystal's structure or ground state is in some doubt; see the notes after the results.", "structure": {"cell": {"a": 3.651, "b": 5.712, "c": 5.793, "alpha": 64.9, "beta": 78.21, "gamma": 84.89}, "sites": [["Ni", "2i", 0.3489, 0.3109, 0.4473], ["Rh", "1a", 0, 0, 0], ["S", "2i", 0.1029, 0.4537, 0.7461], ["S", "2i", 0.415, 0.0377, 0.2531]], "relaxed_in": "r²SCAN", "starting_structure": "a calculated one from the Alexandria database"}, "values": {"is_altermagnet": false, "largest_spin_moment_within_a_sphere_μB": 0.33}, "ground_state": {"method": "r²SCAN", "program": "dft", "energy_above_hull_meV_per_atom": 44, "magnetic_order": "antiferromagnetic"}, "notes_on_the_results": {"notes": ["In the calculated order, spins are parallel out to 2.84 Å, and opposed in all of the Ni–Ni pairs at 3.32 Å and in all at 3.46 Å. The real crystal's pattern can be another.", "It isn't an altermagnet, since a translation takes one spin's atoms to the other's, which makes the two spins' bands the same at every k-point. None of the orders that were searched is one.", "The remaining notes are on the crystal's structure and ground state.", "The crystal lies 44 meV per atom above another structure of this formula, one from the Materials Project in space group Imma.", "DFT often gives a metal weak moments that the real one lacks, so this one's may not be real."]}}